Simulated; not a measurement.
{"formula": "Ir6InB5", "space_group": "C2/m", "property": "plasma frequency and Fermi velocity", "method": {"name": "r²SCAN", "program": "The DFT code and BoltzTraP2 26.3.1", "known_error": "In our tests on 28 metals, its plasma frequencies missed the measured ones by 13% in the median and were mostly too high, most of all in the magnets Fe and FeSn, at 1.7 and 2.6 times the measured."}, "notes": ["BoltzTraP2 interpolated the bands from 2783 irreducible k-points. The sums over the Fermi surface are at 300 K, without spin–orbit coupling. The plasma frequency is Drude's, unscreened. All electrons are taken to have one mean free path λ, which isn't calculated. Correlations that make electrons heavier are left out."], "structure": {"cell": {"a": 6.482, "b": 8.652, "c": 6.162, "beta": 118.88}, "sites": [["Ir", "4i", 0.3327, 0, 0.7344], ["Ir", "8j", 0.1389, 0.2843, 0.7516], ["In", "2a", 0, 0, 0], ["B", "2d", 0, 0.5, 0.5], ["B", "4g", 0, 0.3057, 0], ["B", "4h", 0, 0.104, 0.5]], "relaxed_in": "r²SCAN", "starting_structure": "a calculated one from the Alexandria database"}, "values": {"plasma_frequency_eV": 3.16, "rms_fermi_velocity_1e5_m_per_s": 3.72, "resistivity_times_mean_free_path_1e-16_ohm_m2": 20.0, "lowest_plasma_frequency_eV": 3.04, "highest_plasma_frequency_eV": 3.24, "resistivity_times_mean_free_path_along_best_axis_1e-16_ohm_m2": 18.8, "resistivity_times_mean_free_path_along_worst_axis_1e-16_ohm_m2": 21.5}, "ground_state": {"method": "r²SCAN", "program": "dft", "energy_above_hull_meV_per_atom": 82, "magnetic_order": "none"}, "notes_on_the_results": {"notes": ["The plasma frequency is 3.24 eV at 14° from the normal to the ab plane, 3.20 at 14° from a and 3.04 along b, with a root mean square of 3.16. On their own k-mesh, these sums have 0.35 states per eV and atom at the Fermi level.", "The resistivity times λ is 18.8 × 10⁻¹⁶ Ω m² at 9° from the normal to the bc plane, 20.1 at 9° from c and 21.5 along b, with a harmonic mean of 20.0."]}, "run_times": {"this_property": ["r²SCAN single point with band energies, 8 runs (12 atoms, 288 k-points): from 10 s (bands at 149 k-points) to 25 s (bands at 1,392 k-points) on 16 vCPUs, summing to 2.3 min.", "BoltzTraP2, band interpolation and Boltzmann transport, 4 runs (12 atoms, 4 bands): from 3 s (149 irreducible k-points) to 42 s (2,783 irreducible k-points) on 4 vCPUs (AMD EPYC), summing to 55 s.", "Together these used 40 vCPU-minutes."]}}